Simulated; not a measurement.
{"formula": "Al2Si2O7", "space_group": "C2/m", "property": "band gap under pressure", "method": {"name": "r²SCAN, from cells of slightly less and more volume with the shape and atoms relaxed, at 0 K", "program": "dft", "known_error": "In our tests of r²SCAN on nine mostly stiff crystals without moments, the gap's dE/d ln V was on average 1.0 eV from the measured one and its dE/dP 7 meV per GPa, though a soft crystal's error per GPa can be many times that."}, "notes": ["The remaining notes are on the crystal's structure and ground state.", "The gap in r²SCAN is typically 20 to 30% too narrow, by our tests."], "caution": "Some of these results are doubtful; see the notes after them.", "values": {"gap_slope_with_pressure_meV_per_GPa": null, "gap_slope_with_log_volume_eV": null, "least_direct_gap_slope_with_log_volume_eV": null, "hydrostatic_bulk_modulus_GPa": 183}, "structure": {"cell": {"a": 6.014, "b": 7.963, "c": 4.63, "beta": 104.07}, "sites": [["Al", "4g", 0, 0.3137, 0], ["Si", "4i", 0.233, 0, 0.4004], ["O", "2c", 0, 0, 0.5], ["O", "4i", 0.413, 0, 0.7333], ["O", "8j", 0.2307, 0.1702, 0.2038]], "relaxed_in": "r²SCAN", "starting_structure": "a calculated one from the Open Quantum Materials Database"}, "ground_state": {"method": "r²SCAN", "program": "dft", "energy_above_hull_meV_per_atom": 81, "band_gap_eV": 6.22, "magnetic_order": "none"}, "notes_on_the_results": {"notes": ["With 2% less and more volume (steps of 0.02 in ln V), and the shape and atoms relaxed, the pressure changes by +3.90 and −3.41 GPa, which is a bulk modulus of 183 GPa. Each 1% of volume changes a by 0.77%, b by 0.12% and c by 0.29%, and the angles too.", "The r²SCAN gap changes by +179 meV when squeezed and by −157 meV when stretched. Those make no single slope. The squeezed side alone gives a dE/d ln V of −8.94 eV and the stretched side −7.84, and neither counts as a result.", "The least direct gap changes by +179 meV when squeezed and by −154 meV when stretched. Those make no single slope. The squeezed side alone gives a dE/d ln V of −8.94 eV and the stretched side −7.72, and neither counts as a result.", "The remaining notes are on the crystal's structure and ground state.", "Another structure of this formula, one from the Materials Project in space group C2/c, lies 73 meV per atom below the crystal."]}, "run_times": {"this_property": ["r²SCAN relaxation in a fixed cell, 7 runs (11 atoms, 392 k-points): from 8 s (2 steps) to 14 s (5 steps) on 16 vCPUs (AMD EPYC), summing to 78 s.", "r²SCAN single point with band energies, 3 runs (11 atoms, 80 k-points): from 9 s (bands at 91 k-points) to 9 s (bands at 72 k-points) on 4 vCPUs (AMD EPYC), summing to 27 s.", "Together these used 23 vCPU-minutes."]}}